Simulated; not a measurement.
{"formula": "Y2Fe15Co2", "space_group": "R-3m", "property": "relaxed structure and formation energy", "method": {"name": "r²SCAN", "program": "dft", "known_error": "On magnetic metals in our tests, it missed measured formation enthalpies by 0.08 eV per atom and volumes by 2% on average. Its competing phases and elements may have used any of our builds. Put on one zero, their energies agreed within 0.13 meV per atom in nine of ten, but about one magnetic run in fifty ended in another state."}, "notes": ["A learned potential took the relaxation's first steps, and DFT finished it. No distortion of lower symmetry was looked for, except any that an order of spins or orbitals brings, so the crystal may be unstable against one.", "The hull is built from a list of measured and predicted phases of these elements, in the same method. Most of those were relaxed by a learned potential and then loosely by DFT, which in a few left the potential's cell as it was.", "In our tests the cohesive energies of 22 transition metals missed by 0.4 eV per atom on average, and a compound carries its elements' errors in proportion.", "The states at the Fermi level are averaged over about 0.1 eV.", "A label such as Fe1 counts that element's sites, in the structure's order.", "The formation energy is relative to hcp Y (ferromagnetic in r²SCAN, unlike the real metal; the moments lower that metal by about 40 meV per Y atom), ferromagnetic bcc Fe and ferromagnetic fcc Co (lower in r²SCAN than its usual form).", "Our list of phases has no other structure of this formula, so none was compared.", "r²SCAN puts the magnetic metals Cr, Fe and Co too low in energy beside many of their compounds, so one that has been made can seem unstable, most of all where that element is among its competing phases. In our tests, the formation energies of CoSb, Co₂P, Zr₂Co, HfCo₂, FeGe, FeSi and Cr₃Si lay about 0.1 to 0.2 eV per atom above measured ones, but those of Pt's alloys with Cr or Fe (CrPt₃, FePt, FePt₃ and Fe₃Pt) lay about as far below.", "r²SCAN can give a metal moments that are too large, or that the real one lacks, and can choose the wrong order."], "structure": {"cell": {"a": 8.501, "c": 12.458}, "sites": [["Y", "6c", 0, 0, 0.3387], ["Fe", "9d", 0.5, 0, 0.5], ["Fe", "18f", 0.2958, 0, 0], ["Fe", "18h", 0.165, 0.835, 0.1758], ["Co", "6c", 0, 0, 0.0928]], "relaxed_in": "r²SCAN", "before_relaxation": {"source": "a calculated one from the Alexandria database", "space_group": "R-3m", "cell": {"a": 8.442, "c": 12.445}, "sites": [["Y", "6c", 0, 0, 0.3405], ["Fe", "9d", 0.5, 0, 0.5], ["Fe", "18f", 0.2977, 0, 0], ["Fe", "18h", 0.1659, 0.8341, 0.1758], ["Co", "6c", 0, 0, 0.0933]]}}, "values": {"formation_energy_eV_per_atom": 0.0, "energy_above_hull_meV_per_atom": 65, "cohesive_energy_eV_per_atom": 4.61, "band_gap_eV": 0.0, "states_at_fermi_level_per_eV_per_atom": 0.49, "unenhanced_sommerfeld_coefficient_mJ_per_K2_per_mol_of_atoms": 1.16, "density_g_per_cm3": 7.24, "volume_Å3_per_atom": 13.68, "magnetic_order": "ferromagnetic", "kind_of_order_is_decided_in_this_method": true, "net_moment_μB_per_formula_unit": 41.83, "dimensions_of_bonding": 3, "is_polar": false, "nearest_neighbours_Å": {"Co–Co": 2.31, "Fe–Fe": 2.44, "Y–Fe": 3.01}, "neighbours": {"Y": "18 Fe at 3.01 to 3.26 Å and 1 Co at 3.06 Å", "Fe1": "8 Fe at 2.44 Å, 2 Co at 2.62 Å and 2 Y at 3.26 Å [icosahedron]", "Fe2": "8 Fe at 2.44 to 2.62 Å, 2 Co at 2.77 Å and 2 Y at 3.01 Å [distorted icosahedron]", "Fe3": "8 Fe at 2.44 to 2.62 Å, 1 Co at 2.64 Å and 3 Y (1 at 3.12, 1 at 3.17 and 1 at 3.26 Å) [distorted icosahedron]", "Co": "1 Co at 2.31 Å, 12 Fe (3 at 2.62, 3 at 2.64 and 6 at 2.77 Å) and 1 Y at 3.06 Å"}, "lowest_mixture_of_other_formulas": [{"formula": "Fe4Co", "space_group": "I4/mmm", "share_of_atoms": 0.526, "formation_energy_eV_per_atom": -0.109, "structure_is_from": "Alexandria"}, {"formula": "Y6Fe23", "space_group": "Fm-3m", "share_of_atoms": 0.465, "formation_energy_eV_per_atom": -0.017, "structure_is_from": "the Materials Project"}, {"formula": "Y", "share_of_atoms": 0.009}], "energy_above_that_mixture_meV_per_atom": 65}, "notes_on_the_results": {"notes": ["The relaxed crystal is itself among the listed phases, one from Alexandria."]}, "run_times": {"relaxation_and_ground_state": ["The learned potential PET-OMat, first guess at the structure, which DFT may not use (19 atoms): 9 s on 4 vCPUs (AMD EPYC).", "r²SCAN single point, 2 runs (19 atoms, spin-polarised): 70 s (50 k-points) and 2.1 min (175 k-points, light settings) on 4 vCPUs (Intel Xeon).", "r²SCAN relaxation (19 atoms, 175 k-points, spin-polarised, 6 steps): 90 s on 4 vCPUs (Intel Xeon Platinum 8375C).", "r²SCAN relaxation, 3 runs (spin-polarised): from 4 s (19 atoms, 175 k-points, 2 steps) to 9 s (38 atoms, 108 k-points, 7 steps) on one H100 GPU, summing to 18 s.", "r²SCAN single point, 10 runs: from 13 s (19 atoms, 175 k-points, light settings) to 3.0 min (19 atoms, 175 k-points, spin-polarised, light settings) on 4 vCPUs, summing to 15 min.", "r²SCAN single point, 9 runs (spin-polarised, light settings): from 7 s (19 atoms, 175 k-points) to 46 s (38 atoms, 98 k-points) on 16 vCPUs, summing to 3.7 min.", "r²SCAN single point with band energies (19 atoms, 400 k-points, bands at 110 k-points, spin-polarised): 4 s on one H100 GPU.", "Together these used 2.3 vCPU-hours and 22 s of an H100."]}}